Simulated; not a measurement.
{"formula": "Ti2TaO6", "space_group": "C2/m", "property": "relaxed structure and formation energy", "method": {"name": "r²SCAN+U (U = 1.4 eV on Ti)", "program": "dft", "known_error": "On oxides and halides with a U in our tests, it missed measured formation enthalpies by 0.03 eV per atom and volumes by 1% on average. Its competing phases and elements may have used one too. Put on one zero, their energies agreed within 0.13 meV per atom in nine of ten, but about one magnetic run in fifty ended in another state."}, "notes": ["A learned potential took the relaxation's first steps, and DFT finished it. No distortion of lower symmetry was looked for, except any that an order of spins or orbitals brings, so the crystal may be unstable against one.", "The values with spin–orbit coupling rest on a further run, with no atom moved and the spins started along c. All the others leave it out.", "The hull is built from a list of measured and predicted phases of these elements, in the same method. Most of those were relaxed by a learned potential and then loosely by DFT, which in a few left the potential's cell as it was.", "The energies of the metals with a U, and of O₂, F₂ and Cl₂, each have a shift that is fitted to measured formation enthalpies.", "A label such as O1 counts that element's sites, in the structure's order.", "The formation energy is relative to Ti's fitted energy, bcc Ta and O₂'s fitted energy.", "Its gap is called direct or indirect in the zone of the magnetic cell, which is twice as large as the crystal's primitive cell and folds its bands.", "In our tests on six oxides and oxyhalides of Ti or V with one d electron, the gap in r²SCAN with a U was 0.1 to 0.7 eV too narrow in three, but about 0.8 too wide in the three whose measured gaps are only 0.1 to 0.2 eV.", "r²SCAN+U can choose the wrong magnetic order, or give one to a crystal that really has none.", "A U can give moments to a compound with one d electron that really has none, as it does the metal SrVO₃, and VO₂, whose ions really pair."], "structure": {"cell": {"a": 5.006, "b": 8.608, "c": 4.472, "beta": 91.35}, "sites": [["Ti", "4g", 0, 0.3413, 0], ["Ta", "2c", 0, 0, 0.5], ["O", "4i", 0.327, 0, 0.2528], ["O", "8j", 0.165, 0.1639, 0.7612]], "relaxed_in": "r²SCAN+U (U = 1.4 eV on Ti)", "before_relaxation": {"source": "a calculated one, made by putting other elements into a structure from the Materials Project or the Crystallography Open Database and relaxing it with the learned potential PET-OMat", "space_group": "P-31m", "cell": {"a": 5, "c": 4.534}, "sites": [["Ti", "2c", "1/3", "2/3", 0], ["Ta", "1b", 0, 0, 0.5], ["O", "6k", 0.329, 0, 0.2423]]}}, "values": {"formation_energy_eV_per_atom": -3.211, "energy_above_hull_meV_per_atom": 48, "band_gap_eV": 0.79, "gap_is_direct": false, "least_direct_gap_eV": 0.82, "density_g_per_cm3": 6.42, "volume_Å3_per_atom": 10.7, "magnetic_order": "antiferromagnetic", "kind_of_order_is_decided_in_this_method": true, "net_moment_μB_per_formula_unit": 0.0, "formation_energy_with_spin_orbit_eV_per_atom": -3.21, "band_gap_with_spin_orbit_eV": 0.79, "dimensions_of_bonding": 3, "is_polar": false, "nearest_neighbours_Å": {"Ti–O": 1.97, "Ta–O": 2.0}, "neighbours": {"Ti": "6 O (2 at 1.97, 2 at 1.99 and 2 at 2.05 Å) [TiO₆ octahedron, angles 84 to 95°]", "Ta": "6 O at 2.00 Å [TaO₆ octahedron]", "O1": "2 Ti at 1.99 Å and 1 Ta at 2.00 Å", "O2": "2 Ti at 1.97 and 2.05 Å and 1 Ta at 2.00 Å"}, "shortest_distances_of_other_pairs_Å": {"Ti–Ti": 2.73, "Ti–Ta": 3.59}, "lowest_mixture_of_other_formulas": [{"formula": "TiTaO4", "space_group": "I4_1md", "share_of_atoms": 0.667, "formation_energy_eV_per_atom": -3.238, "structure_is_from": "the Materials Project"}, {"formula": "TiO2", "space_group": "I4_1/amd", "share_of_atoms": 0.333, "formation_energy_eV_per_atom": -3.301, "structure_is_from": "the Materials Project"}], "energy_above_that_mixture_meV_per_atom": 48}, "notes_on_the_results": {"notes": ["The crystal's relaxation began in space group P-31m with 9 atoms in the primitive cell, and didn't keep that symmetry.", "Another structure of this formula, one built by analogy with a form of TaV₂O₆, in space group P4_2/mnm, lies 36 meV per atom below the crystal. That structure has a formation energy of −3.247 eV per atom and 11.0 Å³ per atom, and is listed with 18 atoms in its primitive cell. On its own mesh of k-points, that structure's gap is 0.4 eV in r²SCAN+U (a full calculation may find another magnetic order, and a gap that differs by about 1 eV).", "The TiO₂ in the mixture lies 8 meV per atom below its usual form, which is in space group P4_2/mnm (COD 9001681).", "Occupations of the d shells' natural orbitals, out of 1 for each spin, with U = 1.4 eV on Ti: Ti, majority 0.56, 0.28, 0.24, 0.14 × 2 and minority 0.26, 0.24, 0.13 × 2, 0.11."]}, "run_times": {"relaxation_and_ground_state": ["r²SCAN+U single point, 2 runs (9 atoms, spin-polarised): 15 s (5×5×5 k-mesh) and 19 s (90 k-points) on 4 vCPUs.", "r²SCAN+U search for the lowest filling of the orbitals, 2 runs (9 atoms, 36 k-points, spin-polarised, light settings): 71 s to 2.0 min each on 4 vCPUs (AMD EPYC).", "r²SCAN+U single point, 22 runs: from 4 s (9 atoms, 120 k-points, light settings) to 58 s (18 atoms, 75 k-points, spin-polarised, light settings) on 4 vCPUs, summing to 6.7 min.", "r²SCAN+U single point, 4 runs (spin-polarised, light settings): from 6 s (18 atoms, 80 k-points) to 14 s (36 atoms, 48 k-points) on 16 vCPUs (AMD EPYC), summing to 38 s.", "r²SCAN+U relaxation, 3 runs (9 atoms, spin-polarised): from 29 s (192 k-points, 6 steps) to 50 s (192 k-points, 10 steps) on 4 vCPUs, summing to 1.9 min.", "r²SCAN+U relaxation, 2 runs (9 atoms, spin-polarised, 2 steps): 8 s (448 k-points) and 8 s (432 k-points) on 16 vCPUs (AMD EPYC).", "r²SCAN+U single point with band energies (18 atoms, 216 k-points, bands at 194 k-points, spin-polarised): 19 s on 16 vCPUs (AMD EPYC).", "r²SCAN+U single point with band energies, 2 runs (18 atoms, spin-polarised): 17 s (75 k-points, bands at 13 k-points) and 65 s (216 k-points, bands at 25 k-points) on 4 vCPUs (Intel Xeon).", "r²SCAN+U+SOC single point with band energies (18 atoms, 75 k-points, bands at 13 k-points): 63 s on 16 vCPUs (AMD EPYC).", "Together these used 91 vCPU-minutes."]}}